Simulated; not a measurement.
{"formula": "ZrVO2Cl2", "space_group": "Pmm2", "property": "band gap", "method": {"name": "HSE06, without phonons or spin–orbit coupling", "program": "dft", "known_error": "In our tests on seven magnetic oxides of Ti or V, HSE06's gap was 0.9 to 2.2 eV wider than the measured one."}, "notes": ["Whether the gap is direct is judged in the zone of the magnetic cell, which is 4 times as large as the crystal's primitive cell and folds its bands.", "HSE06 can hold up moments and open a false gap in a compound that is really a metal, as many with one d electron or a mixed valence are.", "The remaining notes are on the crystal's structure and ground state.", "r²SCAN+U+rVV10 can choose the wrong magnetic order, or give one to a crystal that really has none."], "caution": "The crystal's structure or ground state is in some doubt; see the notes after the results.", "values": {"band_gap_eV": 2.13, "gap_type": "indirect, but nearly direct", "least_direct_gap_eV": 2.15, "sizes_of_the_largest_moments_within_atomic_spheres_μB": {"V": 2.19}}, "structure": {"cell": {"a": 3.48, "b": 4.12, "c": 7.612}, "sites": [["Zr", "1a", 0, 0, 0], ["V", "1d", 0.5, 0.5, 0.2204], ["O", "1b", 0, 0.5, 0.0353], ["O", "1c", 0.5, 0, 0.1488], ["Cl", "1b", 0, 0.5, 0.4382], ["Cl", "1c", 0.5, 0, 0.7518]], "relaxed_in": "r²SCAN+U+rVV10 (U = 1 eV on V)", "starting_structure": "a calculated one from the Open Quantum Materials Database"}, "ground_state": {"method": "r²SCAN+U+rVV10", "program": "dft", "energy_above_hull_meV_per_atom": 182, "band_gap_eV": 1.29, "magnetic_order": "antiferromagnetic"}, "notes_on_the_results": {"notes": ["The remaining notes are on the crystal's structure and ground state.", "In its magnetic order, a distortion shifts atoms by up to 0.01 Å, which is averaged out in the structure that is given."]}, "run_times": {"this_property": ["HSE06 single point with band energies (24 atoms, 3×3×3 k-mesh, bands at 6 k-points, spin-polarised): 1.9 min on 16 vCPUs (Intel Xeon)."]}}